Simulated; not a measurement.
{"formula": "FeIr3", "space_group": "Imm2", "property": "magnetic ground state among collinear orders", "method": {"name": "r²SCAN", "program": "dft", "known_error": "On metals of V to Ni other than oxides and halides in our tests, it told rightly whether a magnet has a net moment or is an antiferromagnet in 82 of 96, made strong magnets' net moments 14% too large on average, and gave moments to 13 of 22 that have no magnetic order. Its competing phases and elements may have used any of our builds. Put on one zero, their energies agreed within 0.13 meV per atom in nine of ten, but about one magnetic run in fifty ended in another state."}, "notes": ["The moments are spins alone, and a site's is that within a sphere whose radius is about 0.4 of its atom's shortest bond.", "A label such as Ir1 counts that element's sites, in the structure's order.", "The values with spin–orbit coupling rest on a further run, with no atom moved and the spins started along c. All the others leave it out.", "r²SCAN puts the magnetic metals Cr, Fe and Co too low in energy beside many of their compounds, so one that has been made can seem unstable, most of all where that element is among its competing phases.", "Plain r²SCAN's moments in the antiferromagnetic metals that we tested were about right where the measured ones are large, but 1 to 2 μB too high where those are about 2 μB or less. Plain r²SCAN also gives moments, small or large, to many metals that have no magnetic order."], "caution": "Some of these results are doubtful; see the notes after them.", "structure": {"cell": {"a": 2.718, "b": 8.65, "c": 4.703}, "sites": [["Fe", "2a", 0, 0, 0], ["Ir", "2b", 0, 0.5, 0.0025], ["Ir", "4d", 0, 0.2494, 0.6763]], "relaxed_in": "r²SCAN", "starting_structure": "a calculated one from the Alexandria database"}, "values": {"magnetic_order": "antiferromagnetic", "kind_of_order_is_decided_in_this_method": true, "net_moment_μB_per_formula_unit": 0.0, "site_moments_μB": {"Fe": [3.27, -3.27], "Ir1": [0.29, -0.29]}, "with_spin_orbit": {"sizes_of_spin_moments_μB": {"Fe": 3.25, "Ir": {"from": 0.02, "to": 0.28}}}, "without_it_on_the_same_k_points": {"sizes_of_spin_moments_μB": {"Fe": 3.27, "Ir": {"from": 0.02, "to": 0.29}}}, "list_of_orders": [{"order": "the ground state's order (spins opposed in none of the Fe–Fe pairs at 2.72 Å, none at 4.70 Å and all at 5.12 Å)", "energy_meV_per_magnetic_atom": -94}, {"order": "spins opposed in none of the Fe–Fe pairs at 2.72 Å, all at 4.70 Å and half at 5.12 Å", "energy_meV_per_magnetic_atom": -91}, {"order": "spins opposed in none of the Fe–Fe pairs at 2.72 Å, half at 4.70 Å and 3/4 at 5.12 Å", "energy_meV_per_magnetic_atom": -81}, {"order": "spins opposed in all of the Fe–Fe pairs at 2.72 Å, none at 4.70 Å and half at 5.12 Å", "energy_meV_per_magnetic_atom": -26}, {"order": "parallel spins", "energy_meV_per_magnetic_atom": 0}]}, "ground_state": {"method": "r²SCAN", "program": "dft", "energy_above_hull_meV_per_atom": 1}, "notes_on_the_results": {"notes": ["By their coarse meshes of k-points, the list's energies can be several meV off.", "Spins are parallel out to 4.70 Å, and opposed in all of the Fe–Fe pairs at 5.11 Å and in none at 5.43 Å. The spins form alternating (010) layers, 4.3 Å apart.", "This is the lowest state found from 11 collinear starts. The list's distances and energies, per Fe, are from rougher runs with fewer k-points, on the structure relaxed from parallel spins. With the two compared states relaxed and with the full k-points, this state lies 101 meV per Fe below parallel spins. The list leaves out further states, from −12.1 up.", "By our own fit to the orders' energies, the couplings compete. So a non-collinear order, which this search leaves out, may be lower."]}}